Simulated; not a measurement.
{"formula": "NiZrF6", "space_group": "R-3", "property": "electric field gradients and quadrupole couplings", "method": {"name": "r²SCAN+U (U = 2.4 eV on Ni)", "program": "our DFT code", "known_error": "In our tests on 74 crystals, none a known magnet or with a U, 83 quadrupole couplings lay typically 10% from the measured ones, but small ones can be far off, and in four salts with nearly degenerate d orbitals Fe's Mössbauer splittings were mostly 1.6 to 3 times too large."}, "notes": ["The gradients are for atoms at rest. Vzz is the tensor's principal value of largest size. A coupling is the size of eQVzz/h, for the isotope's tabulated quadrupole moment Q (Stone, IAEA, INDC(NDS)-0833, 2021).", "The gradient at Ni is less sure than the known error says. In our repeats of gradients over 0.3 × 10²¹ V/m² that passed our other checks, our DFT code's and VASP's sizes differed by over a quarter at 17 of 48 sites of Ni and 12 of 44 of Ir, against 4% of all others.", "The gradients are those of the magnetic state, whose order, uneven filling of the orbitals or slight distortion can give a site a gradient or an asymmetry that the structure's symmetry forbids. Where it makes a site's atoms differ, the largest is given. An NQR line leaves out the hyperfine field of that order, which would split it.", "The remaining notes are on the crystal's structure and ground state.", "In our tests on five chlorides and bromides, the gap in r²SCAN with a U was up to 1.5 eV too narrow. We have tested no fluoride, whose gap may be several eV too narrow.", "r²SCAN+U can choose the wrong magnetic order, or give one to a crystal that really has none."], "structure": {"cell": {"a": 5.345, "c": 13.961}, "sites": [["Ni", "3a", 0, 0, 0], ["Zr", "3b", 0, 0, 0.5], ["F", "18f", 0.0022, 0.4003, 0.7499]], "relaxed_in": "r²SCAN+U (U = 2.4 eV on Ni)", "starting_structure": "a guess, made by putting other elements into another crystal's structure, and relaxing or resizing it with learned potentials"}, "values": {"sites": {"Ni": {"Vzz_1e21_V_per_m2": -0.052, "asymmetry": 0.01, "Vzz_axis": "along c", "isotope": "61Ni", "quadrupole_coupling_size_MHz": 0.203, "highest_NQR_line_MHz": 0.102}, "Zr": {"Vzz_1e21_V_per_m2": -0.64, "asymmetry": 0.02, "isotope": "91Zr", "quadrupole_coupling_size_MHz": 2.74, "highest_NQR_line_MHz": 0.823}, "F": {"Vzz_1e21_V_per_m2": 7.45, "asymmetry": 0.13}}}, "ground_state": {"method": "r²SCAN+U", "program": "our DFT code", "energy_above_hull_meV_per_atom": 19, "magnetic_order": "antiferromagnetic"}, "notes_on_the_results": {"notes": ["By Löwdin's projections, Ni's d orbitals hold 8.16 electrons, and dxy + dx²−y² − (dxz + dyz)/2 − dz² is +0.01, with z along the axis of Vzz. These counts move charge from anions to cations, so they compare only between sites with like neighbours, and to about 0.03 electron. A positive imbalance makes Vzz more positive, but uneven p orbitals, which aren't counted, often outweigh it."]}, "run_times": {"this_property": ["Our DFT code, r²SCAN+U single point with electric field gradients (16 atoms, 200 k-points, spin-polarised): 30 s on 16 vCPUs (AMD EPYC).", "Our DFT code, r²SCAN+U single point (16 atoms, 200 k-points, spin-polarised): 38 s on 16 vCPUs (AMD EPYC).", "Together these used 18 vCPU-minutes."]}}